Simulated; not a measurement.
{"formula": "CsS3", "space_group": "P-1", "property": "refractive index and optical absorption", "method": {"name": "r²SCAN+rVV10 by independent particles, moved to HSE06's gap, without excitons, local fields, phonons or spin–orbit coupling", "program": "dft", "known_error": "In our tests on 54 crystals with direct gaps over 1.2 eV, it missed the refractive index measured below the gap by 3% on average, while Abbe numbers were about a quarter too high, and absorption near the edge was often only half the measured."}, "notes": ["Local fields, which are strong in a molecule or a molecular ion, would lower the index most along its bonds, and can halve the birefringence.", "The onsets share the error of HSE06's gap. In our tests on 150 semiconductors to which it gave 1 to 4 eV, HSE06 missed the measured gap by 0.3 eV on average, and was up to about 1 eV too narrow in ionic ones.", "The remaining notes are on the crystal's structure and ground state.", "A crystal with this formula and space group has been made, but this one began from another, predicted structure, and needn't have the same arrangement of atoms.", "The gap in r²SCAN+rVV10 is typically 20 to 30% too narrow, by our tests."], "caution": "The crystal's structure or ground state is in some doubt; see the notes after the results.", "values": {"refractive_index_at_long_wavelengths": 2.11, "electronic_permittivity": 4.45, "refractive_index_at_589_nm": 2.31, "refractive_index_at_589_nm_by_polarisation": {"at 18° from c": 1.95, "at 21° from a": 2.42, "at 12° from b": 2.51}, "birefringence_at_long_wavelengths": 0.38, "birefringence_at_589_nm": 0.566, "abbe_number": null, "onset_of_direct_absorption_at_1_per_μm_eV": 2.49, "onset_above_band_gap_eV": 0.09, "onset_of_direct_absorption_at_10_per_μm_eV": 2.65, "direct_absorption_at_589_nm_per_μm": 0, "efficiency_of_an_ideal_solar_cell_0.5_μm_thick_by_direct_absorption_percent": 12.1}, "structure": {"cell": {"a": 6.061, "b": 8.544, "c": 9.773, "alpha": 88.23, "beta": 91.06, "gamma": 84.38}, "sites": [["Cs", "2i", 0.2247, 0.253, -0.0381], ["Cs", "2i", 0.4622, 0.2733, 0.525], ["S", "2i", 0.1317, 0.6403, 0.7257], ["S", "2i", -0.0143, 0.1418, 0.374], ["S", "2i", 0.0634, 0.538, 0.3214], ["S", "2i", 0.1534, 0.9891, 0.2438], ["S", "2i", 0.2993, 0.5635, 0.1797], ["S", "2i", 0.5225, 0.9656, 0.7607]], "relaxed_in": "r²SCAN+rVV10", "starting_structure": "a calculated one from the Open Quantum Materials Database"}, "ground_state": {"method": "r²SCAN+rVV10", "program": "dft", "energy_above_hull_meV_per_atom": 22, "magnetic_order": "none"}, "notes_on_the_results": {"notes": ["Every transition is moved up by 0.71 eV, which makes the least direct gap 2.49 eV, as in HSE06. The band gap in HSE06 is 2.40 eV, and without phonons nothing is absorbed between the two.", "The transition across r²SCAN+rVV10's least direct gap, at Γ, is weak: its Kane energy 2|p|²/m is 0.43 eV, as a mean over polarisations. That is summed over the 2 transitions within about 0.03 eV of the lowest. The first transition at that point whose mean Kane energy is 1 eV or more lies 3.01 eV higher.", "Some polarisation reaches 1 per μm at 2.49 eV, and at 2.59 eV all of them do, a spread of 0.10 eV. The first polarisation lies at 37° from a and the last at 8° from c, 84° apart.", "Up to 9 eV, the mean ε₂, smoothed by 0.1 eV, has peaks of 3.0 at 3.0 eV, 2.3 at 4.3 eV, 3.1 at 5.5 eV and 3.9 at 6.7 eV.", "The mean index rises by 0.4562 from 656 to 486 nm, for an Abbe number of 2.9, which doesn't count, since the crystal absorbs at or near those wavelengths.", "Sunlight (AM1.5G) offers 7.5 mA/cm² above the band gap of 2.40 eV, of which a film 500 nm thick on a mirror, with no reflection at its front, absorbs 6.3 by direct transitions. With only the radiative loss of a perfect absorber with that gap, a film's efficiency would be 12.1%.", "The remaining notes are on the crystal's structure and ground state.", "The crystal's relaxation moved far from the starting structure.", "The crystal lies 22 meV per atom above another structure of this formula, a measured one (COD 2310719) in space group P-1 too but with its atoms arranged differently."]}, "run_times": {"this_property": ["HSE06 single point with band energies (16 atoms, 24 k-points, bands at 4 k-points): 19 s on 32 vCPUs (Intel Xeon).", "r²SCAN+rVV10 single point with independent-particle optics (16 atoms, 40 k-points, 142 bands, k·p interpolation between the k-points): 35 s on 16 vCPUs (Intel Xeon).", "r²SCAN+rVV10 single point with independent-particle optics (16 atoms, 40 k-points, 1 k-point for the optics, 31 empty bands): 20 s on 16 vCPUs (Intel Xeon).", "Together these used 25 vCPU-minutes."]}}